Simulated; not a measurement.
{"material": "amorphous Hf₆₂Ta₃₈ oxide", "nominal_atomic_percent": {"Hf": 19.44, "O": 68.65, "Ta": 11.91}, "how_its_cells_were_made": "The learned potential PET-MAD-S 1.6 cooled 6 melts of about 100 atoms (starting temperature 4400 to 4500 K) at 97 to 99 K/ps, with its pressure corrected to DFT's, to 45% of their starting temperature, and then to 300 K in a few ps. VASP, in r²SCAN+rVV10 without spin, then relaxed each glass's atoms and volume at 0 K. Springs kept the hot anions from pairing. So fast a quench leaves more disorder than a real glass has, and the composition may really crystallise or unmix.", "cells": 6, "density": {"method": "The volume that VASP's r²SCAN+rVV10 gave after the learned potential's quench.", "known_error": "It was 4% from the measured density (root mean square) in 45 oxide glasses and dense films.", "g_per_cm3": 8.87}, "thermal_conductivity": {"method": "Calculated by the harmonic theory of Allen and Feldman, in r²SCAN+rVV10 without spin, by our plane-wave PAW DFT code. That relaxed each cell's atoms again at its volume, to 0.003 eV/Å, and found its force constants by perturbation theory, at 500 eV and Γ. They were interpolated to 4×4×4 wavevectors, with the long-ranged forces of the Born charges. A mode's diffusivity sums its couplings to the others by the heat flux, and we gave that sum's delta function a Gaussian's standard deviation of 1.1 meV, which is four spacings of the lower half of the modes. The modes have Bose–Einstein statistics, and the structure is frozen at every temperature. Anharmonicity, the long free paths of sound waves, any electrons' heat and a film's interfaces are left out.", "known_error": "It usually reads low, and it failed its check on films. For about 55 bulk oxide glasses at room temperature, it gave a median 0.8 of the measured value, and 0.65 to 1.1 for eight in ten. About a quarter of those were measured as diffusivities, which we multiplied by our own heat capacities. For 19 oxide and nitride films the median was 0.8 too, but that range was 0.5 to 1.6, and it predicted the changes between one laboratory's films no better than assuming none. In–Zn and In–Ga–Zn oxides read 0.45 to 0.75, and no oxide of Hf or Zr could be checked. Other temperatures are nearly unchecked, and the cold values can be much lower still, as Si₃N₄'s was at 100 K.", "numerical_tests": "In tests on three to fourteen oxide cells each, other k-points, a higher cutoff or HSE06 moved the value at 300 K by under 2%. Twice the atoms moved Al₂O₃'s by 2%, and SiO₂'s by −1 ± 8%. VASP's force constants, with our own sum, agreed within 3% in two cells.", "cautions": ["Some of these results are doubtful; see the notes after them."], "at_300_k_w_per_m_k": 0.805, "its_standard_error_over_the_cells": 0.02, "by_cell_at_300_k_w_per_m_k": {"1": 0.794, "2": 0.743, "3": 0.841, "4": 0.862, "5": 0.826, "6": 0.766}, "thermal_diffusivity_at_300_k_mm2_per_s": 0.327, "by_temperature_w_per_m_k": {"100 K": 0.395, "150 K": 0.542, "200 K": 0.656, "250 K": 0.742, "300 K": 0.805, "400 K": 0.887, "500 K": 0.934, "600 K": 0.962}, "notes_on_the_results": {"cautions": ["In cell 5, some interpolated modes away from Γ are imaginary, and are left out.", "In cell 5, halving or doubling the Gaussian changes the value at 100 K by 14%."]}}, "minimum_thermal_conductivity": {"method": "Cahill and Pohl's formula, for comparison, with the speeds of sound from Voigt's averages of VASP's r²SCAN+rVV10 elastic constants. For those a learned potential proposed how the ions follow a strain.", "known_error": "For about 75 oxides and nitrides, the value at 300 K was a median 1.0 times the measured one, and 0.7 to 1.6 for eight in ten. Such cells' Young's moduli average about a fifth under the measured ones, so the speeds are probably a tenth low.", "longitudinal_and_transverse_speeds_km_per_s": [4.56, 2.4], "at_300_k_w_per_m_k": 0.88, "at_high_temperature_w_per_m_k": 0.96}, "thermodynamics": {"method": "Our harmonic sums over the same r²SCAN+rVV10 modes of our DFT code, at constant volume.", "known_error": "They weren't checked against measurements. They leave out anharmonicity, expansion, the glass transition and the configurational entropy.", "heat_capacity_j_per_g_k": {"100 K": 0.119, "150 K": 0.175, "200 K": 0.219, "250 K": 0.252, "300 K": 0.277, "400 K": 0.31, "500 K": 0.329, "600 K": 0.34}, "vibrational_entropy_at_300_k_j_per_k_and_mole_of_atoms": 20.2, "zero_point_energy_mev_per_atom": 69.7}, "vibrations": {"method": "Our sums over the same harmonic r²SCAN+rVV10 modes and Allen–Feldman diffusivities of our DFT code, with the cells pooled. A participation ratio is 1 where all atoms share a mode's energy equally.", "known_error": "They weren't checked against measurements. In four cells of various glasses, VASP's wavenumbers agreed within about 5 cm⁻¹ (root mean square). So small a cell describes the lowest band poorly, and overstates a localised mode's participation ratio.", "columns": ["per cent of the modes", "their mean diffusivity in mm²/s", "per cent of the conductivity at 300 K", "their mean participation ratio at Γ", "per cent of the infrared intensity at Γ, by the Born charges of every cell"], "by_wavenumber_per_cm": {"0 to 50": [2.0, 0.776, 6.3, 0.18, 0.1], "50 to 100": [8.3, 0.449, 15.2, 0.25, 0.7], "100 to 150": [10.0, 0.371, 14.7, 0.28, 1.5], "150 to 200": [9.2, 0.309, 11.0, 0.33, 2.8], "200 to 250": [8.2, 0.249, 7.6, 0.35, 5.1], "250 to 300": [7.0, 0.27, 6.7, 0.34, 9.4], "300 to 350": [6.6, 0.294, 6.5, 0.33, 11.6], "350 to 400": [6.5, 0.3, 6.2, 0.33, 11.6], "400 to 450": [6.6, 0.292, 5.6, 0.32, 8.5], "450 to 500": [6.5, 0.268, 4.7, 0.28, 9.1], "500 to 550": [5.3, 0.275, 3.6, 0.26, 8.6], "550 to 600": [4.7, 0.274, 2.9, 0.23, 6.4], "600 to 650": [4.3, 0.317, 2.7, 0.24, 7.5], "650 to 700": [3.8, 0.323, 2.3, 0.25, 6.3], "700 to 750": [2.8, 0.37, 1.7, 0.23, 3.0], "750 to 800": [2.6, 0.33, 1.3, 0.23, 2.0], "800 to 850": [2.1, 0.237, 0.6, 0.19, 2.1], "850 to 900": [1.8, 0.171, 0.3, 0.1, 1.8], "900 to 950": [1.2, 0.071, 0.1, 0.05, 1.2], "950 to 1000": [0.5, 0.069, 0.0, 0.03, 0.7]}}, "dielectric_response": {"method": "Perturbation theory in r²SCAN+rVV10 by our DFT code, on a shifted 2×2×2 mesh, with the ions' part from the harmonic modes at Γ. One soft mode can dominate that part in a cell, so these are medians over every cell.", "known_error": "These weren't themselves checked against measurements. In 356 oxide cells both constants were a median 2% above those of a method in VASP, whose static constant erred by about 25% against measured oxides. That one was 1.6 to 1.8 times too high for five of nine films with much La or Zr, and only 0.4 to 0.6 of the four highest measured constants, those of Nb₂O₅, SrTa₂O₆, LaLuO₃ and a bismuth borate.", "electronic_dielectric_constant": 4.38, "static_dielectric_constant": 20.1, "mean_born_charges_e": {"Hf": 5.15, "O": -2.46, "Ta": 5.74}}, "run_times": ["r²SCAN+rVV10 relaxation, perturbation theory with a field and Allen–Feldman sums in our DFT code, 6 runs (99 to 102 atoms): 722 to 1,016 s each on 16 vCPUs (AMD EPYC)."]}